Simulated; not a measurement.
{"material": "amorphous Al₆₆Si₃₄ oxide", "family": "silicate glasses and oxynitrides", "design": {"base": "Al", "second": "Si", "second_percent": 34, "third": null, "third_percent": 0, "fourth": null, "fourth_percent": 0, "nitrogen": 0}, "nominal_atomic_percent": {"Al": 24.72, "O": 62.55, "Si": 12.73}, "method": "One cell of this glass, which learned potentials quenched from the melt and DFT then relaxed. One cell's values scatter about the glass's. Springs kept the hot anions from pairing. So fast a quench leaves more disorder than a real glass has, and the composition may really crystallise or unmix. VASP then calculated the cells in r²SCAN+rVV10 at one k-point, without spin. A cell counts as relaxed if no force is over 0.15 eV/Å. A learned potential proposes how the ions follow a strain or a field, and directions in which it slides are pinned. That can leave one cell's modulus a fifth too high. The moduli are Voigt's averages, an upper bound. Neighbours are counted within 1.32 times the cation's usual distance to its three nearest anions, and their means are over the cations. The mean bond length averages each kind of bond's median. The formation energy is from the elements' crystals and molecules, whose runs had their own cutoff and k-meshes, with no correction. The electrons' responses are plain r²SCAN's. The spectrum is of independent electrons on a finer mesh, with the empty bands raised by HSE06's shift. Tauc's line is fitted where α is 30,000 to 200,000 per cm, and no gap is given where it ends well below the cells' lowest transitions. The index is at 633 nm, from ε∞ in a finite field, with that spectrum's dispersion.", "check_against_measurements": {"summary": "Against measurements on dense films and bulk glasses of oxides and oxynitrides, this method's mean error, and its root-mean-square error in a change, were: density 1% low and 5% (45 cases); Young's modulus 18% low and 21% (29 cases); index 1% high and 3% (34 cases); dielectric constant κ 3% low and 37% (76 cases); Tauc gap 13% low and 23% (31 cases, and 1 with no value). Over amorphous materials of all sorts, they were 1% high and 2% for 50 bond lengths, and 1% high and 13% for 53 coordination numbers. No formation energy or thermal conductivity was compared.", "properties": {"density": {"bar": "met", "least_change_taken_as_resolved": "12%"}, "Young's modulus": {"bar": "missed, with an error in a change of 21% (23% among films), against a bar of 11% and 64% for predicting no change", "least_change_taken_as_resolved": "26%"}, "refractive index": {"bar": "missed, with an error in a change of 4.1% among films, against a bar of 3.5% and 19% for predicting no change", "least_change_taken_as_resolved": "7%"}, "dielectric constant κ": {"bar": "missed, with an error in a change of 37% (45% among films), against a bar of 15% and 90% for predicting no change", "least_change_taken_as_resolved": "57%"}, "Tauc gap": {"bar": "missed, with an error in a change of 23%, against a bar of 9% and 39% for predicting no change", "least_change_taken_as_resolved": "26%"}, "mean bond length": {"bar": "missed, with an error in a change of 2.7% among films, against a bar of 2% and 22% for predicting no change", "least_change_taken_as_resolved": "4%"}, "mean coordination number": {"bar": "missed, with an error in a change of 13% (15% among films), against a bar of 10% and 69% for predicting no change", "least_change_taken_as_resolved": "17%"}}}, "atoms_in_the_cell": {"Al": 26, "O": 65, "Si": 13}, "density_g_per_cm3": 2.939, "youngs_modulus_gpa": 128.107, "mean_coordination": 4.385, "mean_bond_length_angstrom": 1.752, "formation_energy_ev_per_atom": -3.081, "static_dielectric_constant": 7.441, "refractive_index": 1.627, "tauc_gap_ev": 5.868, "bulk_modulus_gpa": 105.166, "shear_modulus_gpa": 49.387, "electronic_dielectric_constant": 2.613, "hse06_gap_between_levels_at_gamma_ev": 5.71, "failures": [], "structure_from_the_learned_potential": {"cubic_cell_side_angstrom": 10.602, "positions_angstrom": {"Al": [[3.175, 0.997, 0.414], [4.748, 1.955, 3.031], [0.03, 3.665, 8.169], [1.566, 1.127, 6.889], [5.125, 2.82, 9.258], [0.808, 6.296, 8.379], [4.201, 2.164, 5.944], [7.881, 9.199, 2.205], [10.492, 4.934, 0.441], [7.159, 4.382, 10.484], [2.044, 1.351, 3.475], [3.556, 8.908, 4.991], [7.82, 1.324, 4.322], [8.388, 9.424, 5.297], [5.014, 4.716, 1.531], [6.207, 7.383, 4.116], [8.413, 2.304, 8.896], [7.289, 1.358, 1.199], [2.549, 9.27, 2.422], [5.055, 9.699, 1.946], [7.614, 4.775, 7.18], [4.339, 5.812, 5.441], [6.815, 9.281, 9.893], [9.829, 10.113, 7.783], [9.354, 6.908, 4.053], [4.35, 0.229, 8.072]], "O": [[3.427, 9.316, 8.971], [1.155, 10.101, 7.53], [6.633, 2.232, 8.31], [1.693, 1.03, 10.175], [3.573, 9.583, 6.672], [6.16, 10.225, 8.457], [7.853, 7.799, 4.69], [2.684, 7.549, 0.103], [10.092, 0.92, 1.1], [10.562, 6.3, 5.071], [10.064, 7.291, 8.707], [7.509, 10.246, 0.684], [7.372, 0.192, 5.844], [8.568, 5.825, 2.934], [3.955, 9.716, 3.46], [4.607, 3.834, 5.492], [0.835, 3.84, 4.869], [9.153, 2.145, 5.091], [8.72, 5.342, 0.257], [1.811, 8.746, 5.068], [4.351, 1.275, 9.667], [1.293, 10.271, 3.11], [6.24, 2.181, 4.323], [2.614, 5.762, 5.322], [10.18, 2.248, 9.391], [10.28, 3.52, 1.333], [5.3, 8.79, 0.161], [3.619, 1.625, 4.374], [0.607, 4.836, 9.453], [0.356, 2.068, 3.297], [8.841, 3.811, 8.042], [10.15, 8.364, 3.429], [4.209, 4.127, 8.537], [2.015, 7.455, 7.823], [8.203, 6.363, 7.067], [0.342, 2.368, 6.955], [7.545, 7.916, 9.197], [5.49, 3.609, 0.213], [10.12, 10.203, 9.495], [0.847, 6.073, 1.275], [3.494, 5.448, 1.45], [10.094, 9.989, 5.403], [8.773, 8.871, 7.109], [8.111, 10.27, 3.584], [3.138, 1.596, 7.316], [5.251, 3.668, 2.901], [0.783, 5.031, 7.126], [6.215, 8.545, 2.706], [5.317, 1.037, 6.732], [6.625, 4.947, 8.829], [8.489, 0.795, 7.919], [1.329, 1.221, 5.172], [5.687, 0.854, 1.942], [7.195, 4.112, 5.641], [3.122, 1.813, 2.012], [4.65, 6.767, 9.309], [5.245, 5.977, 6.924], [8.332, 7.81, 1.281], [5.763, 5.629, 4.179], [2.481, 7.591, 2.631], [7.76, 2.6, 10.574], [6.544, 5.629, 1.192], [4.697, 7.623, 4.999], [8.307, 2.019, 2.533], [3.413, 9.971, 1.083]], "Si": [[6.002, 3.917, 4.546], [0.505, 9.324, 4.312], [1.103, 5.294, 5.519], [4.012, 8.086, 9.987], [0.113, 2.408, 5.11], [2.382, 8.972, 7.646], [6.859, 0.744, 7.356], [5.072, 5.488, 8.408], [8.065, 6.262, 1.482], [2.349, 6.566, 1.405], [9.903, 2.206, 2.077], [8.609, 7.516, 8.068], [0.11, 0.907, 10.199]]}}, "structure_relaxed_by_dft": {"cubic_cell_side_angstrom": 10.597, "positions_angstrom": {"Al": [[3.169, 0.997, 0.409], [4.744, 1.955, 3.031], [0.034, 3.664, 8.17], [1.57, 1.136, 6.899], [5.124, 2.815, 9.257], [0.815, 6.289, 8.377], [4.202, 2.173, 5.952], [7.863, 9.208, 2.191], [10.489, 4.929, 0.449], [7.157, 4.382, 10.479], [2.051, 1.354, 3.483], [3.567, 8.92, 4.993], [7.819, 1.319, 4.314], [8.384, 9.412, 5.288], [5.015, 4.718, 1.532], [6.197, 7.384, 4.104], [8.409, 2.305, 8.883], [7.274, 1.365, 1.185], [2.538, 9.273, 2.42], [5.042, 9.701, 1.936], [7.615, 4.77, 7.18], [4.339, 5.815, 5.434], [6.807, 9.276, 9.879], [9.825, 10.115, 7.74], [9.343, 6.895, 4.062], [4.351, 0.226, 8.068]], "O": [[3.425, 9.311, 8.965], [1.161, 10.1, 7.524], [6.629, 2.236, 8.305], [1.694, 1.022, 10.154], [3.589, 9.588, 6.672], [6.158, 10.216, 8.45], [7.842, 7.792, 4.68], [2.669, 7.546, 0.106], [10.097, 0.902, 1.093], [10.545, 6.285, 5.086], [10.061, 7.281, 8.7], [7.497, 10.247, 0.67], [7.365, 0.185, 5.829], [8.575, 5.808, 2.933], [3.949, 9.719, 3.454], [4.607, 3.841, 5.492], [0.838, 3.836, 4.856], [9.146, 2.138, 5.092], [8.721, 5.335, 0.259], [1.822, 8.748, 5.1], [4.354, 1.27, 9.669], [1.29, 10.265, 3.132], [6.243, 2.179, 4.314], [2.615, 5.759, 5.304], [10.173, 2.246, 9.383], [10.286, 3.506, 1.327], [5.295, 8.792, 0.163], [3.622, 1.637, 4.381], [0.607, 4.835, 9.455], [0.352, 2.056, 3.298], [8.845, 3.813, 8.035], [10.156, 8.353, 3.47], [4.205, 4.122, 8.536], [2.02, 7.445, 7.816], [8.191, 6.359, 7.062], [0.344, 2.375, 6.952], [7.536, 7.901, 9.204], [5.489, 3.613, 0.213], [10.107, 10.195, 9.46], [0.839, 6.066, 1.295], [3.496, 5.452, 1.459], [10.092, 9.991, 5.439], [8.75, 8.865, 7.105], [8.127, 10.261, 3.577], [3.144, 1.596, 7.324], [5.252, 3.669, 2.9], [0.801, 5.022, 7.126], [6.207, 8.553, 2.699], [5.316, 1.043, 6.725], [6.623, 4.945, 8.82], [8.484, 0.8, 7.9], [1.337, 1.222, 5.178], [5.681, 0.855, 1.936], [7.196, 4.112, 5.64], [3.119, 1.806, 2.011], [4.643, 6.763, 9.319], [5.221, 5.994, 6.925], [8.342, 7.811, 1.299], [5.762, 5.631, 4.176], [2.484, 7.595, 2.638], [7.758, 2.603, 10.563], [6.544, 5.631, 1.19], [4.696, 7.628, 4.994], [8.301, 2.014, 2.522], [3.4, 9.966, 1.074]], "Si": [[6.004, 3.915, 4.539], [0.513, 9.322, 4.343], [1.106, 5.288, 5.516], [4.001, 8.086, 9.987], [0.113, 2.404, 5.106], [2.382, 8.965, 7.631], [6.856, 0.744, 7.344], [5.065, 5.49, 8.407], [8.068, 6.26, 1.484], [2.343, 6.566, 1.414], [9.901, 2.191, 2.069], [8.6, 7.512, 8.066], [0.109, 0.896, 10.178]]}}, "run_times": ["melt and quench on the learned potential PET-MAD-S 1.6 (with VASP's single points, to correct its pressure), 4 runs (96 to 104 atoms): 2,760 to 6,846 s each on 4 vCPUs (AMD EPYC, Intel Xeon).", "r²SCAN+rVV10 relaxation in VASP, 6 runs (96 to 104 atoms): 166 to 361 s each on 16 vCPUs (AMD EPYC, Intel Xeon).", "r²SCAN response to a field in VASP, 4 runs (96 to 104 atoms): 445 to 1,262 s each on 16 vCPUs (AMD EPYC, Intel Xeon).", "r²SCAN+rVV10 force constants in VASP, 4 runs (96 to 104 atoms): 507 to 585 s each on 16 vCPUs (AMD EPYC).", "r²SCAN+rVV10 elastic constants in VASP, 6 runs (96 to 104 atoms): 587 to 1,052 s each on 16 vCPUs (AMD EPYC, Intel Xeon).", "HSE06 levels in VASP, 4 runs (96 to 104 atoms): 91 to 320 s each on 16 vCPUs (AMD EPYC, Intel Xeon).", "r²SCAN optical spectrum in VASP, 4 runs (96 to 104 atoms): 332 to 677 s each on 16 vCPUs (AMD EPYC).", "melt and quench on the learned potential PET-MAD-S 1.6, 2 runs (96 atoms): 2,805 to 2,963 s each on 4 vCPUs (Intel Xeon)."]}